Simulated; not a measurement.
{"formula": "Na2Ge2S5", "space_group": "Cmcm", "property": "effective masses", "method": {"name": "r²SCAN without spin–orbit coupling or phonons, as the bare bands' conductivity masses, averaged over each edge's carriers at 300 K", "program": "The DFT code and BoltzTraP2 26.3.1", "known_error": "In our tests against HSE06 with spin–orbit coupling, r²SCAN's mean masses were 8% off for the electrons of 12 semiconductors and 13% off for the holes of nine, which were mostly too light."}, "notes": ["A carrier's mass is the harmonic mean over directions.", "The distance to the next band is the least at one k-point, among the states within 0.1 eV of the edge.", "Coordinates of k are in the reciprocal axes of the conventional cell.", "The remaining notes are on the crystal's structure and ground state.", "A real form can lie above another if it is made at high pressure or temperature. DFT can also misrank two forms, as r²SCAN puts rutile above anatase, and hcp Co above bcc.", "The gap in r²SCAN is typically 20 to 30% too narrow, by our tests."], "caution": "Some of these results are doubtful; see the notes after them.", "structure": {"cell": {"a": 12.898, "b": 12.924, "c": 10.589}, "sites": [["Na", "8e", 0.1486, 0, 0], ["Na", "8g", 0.1635, 0.2524, 0.25], ["Ge", "8f", 0, 0.2554, 0.5807], ["Ge", "8g", 0.1384, 0.546, 0.25], ["S", "4c", 0, 0.4436, 0.25], ["S", "4c", 0, 0.8462, 0.25], ["S", "8f", 0, 0.1571, 0.0829], ["S", "8g", 0.2255, 0.9522, 0.25], ["S", "16h", 0.1446, 0.3524, 0.5779]], "relaxed_in": "r²SCAN", "starting_structure": "a measured one from the Crystallography Open Database"}, "values": {"electron_mass_mₑ": 1.0, "electron_masses_by_direction_mₑ": {"along a": 0.84, "along b": 0.99, "along c": 1.4}, "electron_density_of_states_mass_mₑ": 1.0, "effective_density_of_conduction_states_at_300_K_per_cm3": 2.6e+19, "conduction_bottom_at": "zone-boundary point k = (0, 1, 0)", "distance_to_the_next_conduction_band_eV": 0.11, "hole_mass_mₑ": 1.9, "hole_masses_by_direction_mₑ": {"along a": 1.4, "along c": 1.4, "along b": 8.0}, "hole_density_of_states_mass_mₑ": 8.0, "effective_density_of_valence_states_at_300_K_per_cm3": 5.7e+20, "valence_top_at": "zone-boundary point k = (0.5, 0.5, 0)", "distance_to_the_next_valence_band_eV": 0.0}, "ground_state": {"method": "r²SCAN", "program": "dft", "energy_above_hull_meV_per_atom": 7, "magnetic_order": "none"}, "notes_on_the_results": {"notes": ["HSE06 puts the conduction bottom at Γ, so the electrons' masses may differ from these.", "The remaining notes are on the crystal's structure and ground state.", "The crystal lies 7 meV per atom above another structure of this formula, one built by analogy with a form of Na₂Ge₂Se₅, in space group Pna2_1."]}, "run_times": {"this_property": ["r²SCAN single point with band energies, 6 runs (36 atoms, 16 k-points): from 17 s (bands at 18 k-points) to 1.7 min (bands at 320 k-points) on 16 vCPUs (AMD EPYC), summing to 6.8 min.", "r²SCAN single point with band energies (36 atoms, 16 k-points, bands at 1 k-point): 22 s on 4 vCPUs (AMD EPYC).", "BoltzTraP2, band interpolation and Boltzmann transport (36 atoms, 18 bands, 460 irreducible k-points): 10 s on 4 vCPUs (AMD EPYC).", "Together these used 1.9 vCPU-hours."]}}